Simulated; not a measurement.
{"formula": "Ta2Sb5S12", "space_group": "C2/m", "property": "electric field gradients and quadrupole couplings", "method": {"name": "r²SCAN+rVV10", "program": "dft", "known_error": "In our tests on 74 crystals, 83 quadrupole couplings of various elements lay typically 10% from the measured ones, and within 25% four times in five, though small ones can be far off."}, "notes": ["The gradients are for atoms at rest. Vzz is the tensor's principal value of largest size. A coupling is the size of eQVzz/h, for the isotope's tabulated quadrupole moment Q (Stone, IAEA, INDC(NDS)-0833, 2021). A site's number counts its element's sites in the structure's order.", "Spin–orbit coupling is left out, which can move the gradients at and beside Ta and Sb. In our tests it moved some heavy elements' by next to nothing, and Bi's in Bi₂Se₃ by over half."], "caution": "Some of these results are doubtful; see the notes after them.", "structure": {"cell": {"a": 19.659, "b": 6.989, "c": 6.548, "beta": 95.47}, "sites": [["Ta", "4g", 0, 0.2444, 0], ["Sb", "2c", 0, 0, 0.5], ["Sb", "4i", 0.1956, 0, 0.577], ["Sb", "4i", 0.3304, 0, 0.0105], ["S", "4i", 0.0727, 0, 0.1802], ["S", "4i", 0.4309, 0, 0.8045], ["S", "8j", 0.0747, 0.2567, 0.7269], ["S", "8j", 0.2274, 0.2545, 0.2467]], "relaxed_in": "r²SCAN+rVV10", "starting_structure": "a calculated one from the Alexandria database"}, "values": {"sites": {"Ta": {"Vzz_1e21_V_per_m2": -12.4, "asymmetry": 0.84, "isotope": "181Ta", "quadrupole_coupling_size_MHz": 950, "highest_NQR_line_MHz": 188}, "Sb1": {"Vzz_1e21_V_per_m2": -5.47, "asymmetry": 0.45, "Vzz_axis": "at 56° to its shortest bond (to S)", "isotope": "121Sb", "quadrupole_coupling_size_MHz": 71.8, "highest_NQR_line_MHz": 20.8}, "Sb2": {"Vzz_1e21_V_per_m2": -16.0, "asymmetry": 0.25, "Vzz_axis": "at 44° to its shortest bond (to S)", "isotope": "121Sb", "quadrupole_coupling_size_MHz": 210, "highest_NQR_line_MHz": 62.2}, "Sb3": {"Vzz_1e21_V_per_m2": -14.6, "asymmetry": 0.47, "Vzz_axis": "at 38° to its shortest bond (to S)", "isotope": "121Sb", "quadrupole_coupling_size_MHz": 191, "highest_NQR_line_MHz": 55.3}, "S1": {"Vzz_1e21_V_per_m2": 4.86, "asymmetry": 0.17, "isotope": "33S", "quadrupole_coupling_size_MHz": 8.15, "highest_NQR_line_MHz": 4.1}, "S2": {"Vzz_1e21_V_per_m2": 7.83, "asymmetry": 0.44, "isotope": "33S", "quadrupole_coupling_size_MHz": 13.1, "highest_NQR_line_MHz": 6.78}, "S3": {"Vzz_1e21_V_per_m2": 9.84, "asymmetry": 0.67, "isotope": "33S", "quadrupole_coupling_size_MHz": 16.5, "highest_NQR_line_MHz": 8.84}, "S4": {"Vzz_1e21_V_per_m2": -10.1, "asymmetry": 0.05, "isotope": "33S", "quadrupole_coupling_size_MHz": 17.0, "highest_NQR_line_MHz": 8.48}}}, "ground_state": {"method": "r²SCAN+rVV10", "program": "dft", "energy_above_hull_meV_per_atom": 109, "magnetic_order": "none"}, "notes_on_the_results": {"notes": ["By Löwdin's projections, Sb1's p orbital along the axis of Vzz holds 0.78 electrons, and the two across it 0.74 each on average; Sb2's p orbital along the axis of Vzz holds 0.84 electrons, and the two across it 0.76 each on average; Sb3's p orbital along the axis of Vzz holds 0.84 electrons, and the two across it 0.73 each on average. These counts move charge from anions to cations, so they compare only between sites with like neighbours, and to about 0.03 electron. In our tests an imbalance of under 0.2 electron followed the gradient poorly.", "At Ta, S1, S2, S3 and S4, a coarser mesh of k-points may change the gradient by up to a quarter, or by 0.04 × 10²¹ V/m² where it is small.", "Where the asymmetry is near 1, Vzz's sign and axis say little."]}, "run_times": {"this_property": ["r²SCAN+rVV10 single point with electric field gradients, 2 runs (19 atoms): 22 s (192 k-points) and 44 s (448 k-points) on 16 vCPUs (AMD EPYC).", "r²SCAN+rVV10 single point (19 atoms, 192 k-points): 28 s on 16 vCPUs (AMD EPYC).", "Together these used 25 vCPU-minutes."]}}